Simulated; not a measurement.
{"material": "AgMg(110) on ZrSi(210) (FeB structure)", "family": "metal films on silicides and a germanide", "design": {"metal": "AgMg(110)", "substrate": "ZrSi(210)"}, "interface": "AgMg(110) on ZrSi(210) (FeB structure)", "metal_structure": "caesium chloride", "model": "A clean film on a clean face, at 0 K. It is strained to a common cell with at least six of its atoms to a layer, and never to a smaller one or a multiple of that, even where the two lattices match, so it usually meets the face at many different sites. The work of adhesion is the work to part them, or twice the metal's surface energy if that is less. The contact angle follows from it by the Young–Dupré equation.", "method": "r²SCAN+rVV10 with PAW at 450 eV, in the DFT code. The learned potential PET-MAD searched for the face's reconstruction and the film's placing, and DFT relaxed the lowest that it found, with the ceramic's lower half held and the film's outer layers rigid. There is no dipole correction. Each material's crystal and surface energy, and an insulator's band edges, were calculated once beforehand, and aren't among this design's timed runs.", "check_against_measurements": {"summary": "No measurement of wetting was found for these crystals, so the values are unchecked. On insulating oxides and halides, the same method's changes were 0.73 J/m² off, against 0.84 for predicting none.", "properties": {}}, "warnings": ["To fit the cell, the film is strained by over 7% in one direction, far more than a thick film would hold. The work to part is that strained film's, while the metal's surface energy, which sets the contact angle and caps the work of adhesion, is the unstrained one.", "The film is perfectly ordered, and none of its elements is let gather at a face. Its contact angle is only formal."], "work_of_adhesion_J_per_m2": 2.11, "work_to_part_J_per_m2": 2.11, "work_to_part_before_sides_relax_J_per_m2": 2.31, "work_to_part_by_PET_MAD_J_per_m2": 1.9, "given_back_as_sides_relax_J_per_m2": {"film": 0.13, "ceramic": 0.07}, "contact_angle_degrees": 20, "metal_surface_energy_J_per_m2": 1.09, "ceramic_surface_energy_mean_of_both_faces_J_per_m2": 1.79, "first_layer_above_highest_ceramic_atom_angstrom": 1.96, "first_layer_to_nearest_ceramic_atom": {"Ag–Si": {"least_angstrom": 2.54, "mean_angstrom": 2.7, "film_atoms": 7, "film_atoms_near_the_least": 6, "near_means_within_angstrom": 0.35}, "Ag–Zr": {"least_angstrom": 2.9, "mean_angstrom": 3.04, "film_atoms": 7, "film_atoms_near_the_least": 7, "near_means_within_angstrom": 0.35}, "Mg–Si": {"least_angstrom": 2.66, "mean_angstrom": 2.79, "film_atoms": 7, "film_atoms_near_the_least": 7, "near_means_within_angstrom": 0.35}, "Mg–Zr": {"least_angstrom": 3.01, "mean_angstrom": 3.16, "film_atoms": 7, "film_atoms_near_the_least": 7, "near_means_within_angstrom": 0.35}}, "in_the_top_angstrom_of_a_cell_of_the_bare_face": "4 Si and 4 Zr", "area_angstrom2": 109.4, "film_principal_strains": [0.0754, -0.0495], "angle_as_laid_between_film_shortest_in_plane_bond_and_face_shortest_repeat_degrees": 32.9, "k_mesh": [3, 3, 1], "crystals": ["ZrSi is indexed in Pnma, with a = 6.993 Å, b = 3.785 Å, c = 5.306 Å, as DFT relaxed it. It started from the Materials Project's entry mp-893, which PET-MAD relaxed first.", "AgMg is indexed in Pm-3m, with a = 3.288 Å, as DFT relaxed it. It started from the Crystallography Open Database's entry 1509456, which PET-MAD relaxed first."], "structure_relaxed_by_PET_MAD": {"cell_angstrom": [[-10.306, 0.0, 0.0], [0.0, -10.612, 0.0], [0.0, 0.0, 28.768]], "elements": ["Si", "Si", "Si", "Si", "Zr", "Zr", "Zr", "Zr", "Zr", "Zr", "Zr", "Zr", "Si", "Si", "Si", "Si", "Si", "Si", "Si", "Si", "Zr", "Zr", "Zr", "Zr", "Zr", "Zr", "Zr", "Zr", "Si", "Si", "Si", "Si", "Si", "Si", "Si", "Si", "Zr", "Zr", "Zr", "Zr", "Zr", "Zr", "Zr", "Zr", "Si", "Si", "Si", "Si", "Si", "Si", "Si", "Si", "Zr", "Zr", "Zr", "Zr", "Zr", "Zr", "Zr", "Zr", "Si", "Si", "Si", "Si", "Mg", "Mg", "Mg", "Mg", "Mg", "Mg", "Mg", "Ag", "Ag", "Ag", "Ag", "Ag", "Ag", "Ag", "Mg", "Mg", "Mg", "Mg", "Mg", "Mg", "Mg", "Ag", "Ag", "Ag", "Ag", "Ag", "Ag", "Ag", "Mg", "Mg", "Mg", "Mg", "Mg", "Mg", "Mg", "Ag", "Ag", "Ag", "Ag", "Ag", "Ag", "Ag", "Mg", "Mg", "Mg", "Mg", "Mg", "Mg", "Mg", "Ag", "Ag", "Ag", "Ag", "Ag", "Ag", "Ag"], "positions_angstrom": [[-3.272, -3.408, 5.5], [-3.272, -8.714, 5.5], [-8.425, -4.552, 5.5], [-8.425, -9.858, 5.5], [-0.593, -3.302, 5.85], [-0.593, -8.608, 5.85], [-5.746, -4.658, 5.85], [-5.746, -9.964, 5.85], [-2.663, -0.666, 6.326], [-2.663, -5.972, 6.326], [-7.816, -1.987, 6.326], [-7.816, -7.293, 6.326], [-5.083, -1.957, 6.205], [-5.083, -7.263, 6.205], [-10.236, -0.697, 6.206], [-10.236, -6.003, 6.206], [-6.059, -3.343, 8.141], [-6.059, -8.65, 8.141], [-0.906, -4.616, 8.142], [-0.906, -9.922, 8.142], [-3.336, -3.307, 8.307], [-3.336, -8.613, 8.307], [-8.488, -4.652, 8.307], [-8.488, -9.958, 8.307], [-5.422, -0.662, 8.825], [-5.422, -5.969, 8.825], [-0.268, -1.991, 8.825], [-0.268, -7.297, 8.825], [-7.848, -1.926, 8.988], [-7.848, -7.232, 8.988], [-2.694, -0.727, 8.988], [-2.694, -6.033, 8.988], [-8.776, -3.391, 10.73], [-8.776, -8.695, 10.721], [-3.625, -4.579, 10.722], [-3.622, -9.884, 10.711], [-6.054, -3.313, 10.882], [-6.05, -8.609, 10.866], [-0.898, -4.662, 10.878], [-0.894, -9.974, 10.881], [-8.105, -0.669, 11.426], [-8.107, -5.974, 11.468], [-2.95, -1.997, 11.404], [-2.954, -7.302, 11.404], [-0.223, -1.952, 11.561], [-0.224, -7.256, 11.547], [-5.379, -0.704, 11.531], [-5.384, -6.001, 11.554], [-6.337, -4.62, 13.396], [-6.339, -9.931, 13.316], [-1.177, -3.362, 13.322], [-1.183, -8.653, 13.3], [-8.77, -3.312, 13.484], [-8.773, -8.615, 13.457], [-3.608, -4.66, 13.474], [-3.608, -9.962, 13.444], [-0.536, -0.637, 13.907], [-0.568, -5.947, 13.862], [-5.661, -2.02, 13.823], [-5.703, -7.354, 13.845], [-2.98, -1.952, 14.162], [-3.027, -7.269, 14.155], [-8.129, -0.754, 14.223], [-8.16, -6.059, 14.337], [-12.998, -11.193, 16.432], [-8.789, -9.836, 16.394], [-14.448, -18.986, 16.46], [-11.69, -14.221, 16.035], [-7.17, -12.894, 16.456], [-9.886, -17.596, 16.545], [-16.087, -15.788, 16.114], [-14.47, -13.626, 16.349], [-9.919, -12.29, 16.522], [-16.21, -10.353, 15.902], [-12.923, -16.615, 16.343], [-8.938, -15.083, 16.315], [-11.651, -8.885, 15.848], [-7.098, -18.247, 16.423], [-15.236, -12.001, 18.55], [-10.798, -10.495, 18.595], [-6.274, -9.116, 18.63], [-13.69, -15.117, 18.636], [-9.226, -13.663, 18.752], [-12.188, -18.174, 18.616], [-7.831, -16.56, 18.641], [-12.22, -12.841, 18.56], [-7.909, -11.294, 18.655], [-13.653, -9.825, 18.786], [-10.899, -15.765, 18.471], [-6.181, -14.408, 18.606], [-9.069, -18.967, 18.748], [-15.271, -17.306, 18.518], [-12.947, -11.333, 20.943], [-8.53, -9.817, 20.943], [-14.419, -18.913, 20.943], [-11.475, -14.365, 20.943], [-7.058, -12.849, 20.943], [-10.002, -17.397, 20.943], [-15.892, -15.881, 20.943], [-14.419, -13.607, 20.943], [-10.002, -12.091, 20.943], [-15.892, -10.575, 20.943], [-12.947, -16.639, 20.943], [-8.53, -15.123, 20.943], [-11.475, -9.059, 20.943], [-7.058, -18.155, 20.943], [-15.156, -12.091, 23.268], [-10.739, -10.575, 23.268], [-6.322, -9.059, 23.268], [-13.683, -15.123, 23.268], [-9.266, -13.607, 23.268], [-12.211, -18.155, 23.268], [-7.794, -16.639, 23.268], [-12.211, -12.849, 23.268], [-7.794, -11.333, 23.268], [-13.683, -9.817, 23.268], [-10.739, -15.881, 23.268], [-6.322, -14.365, 23.268], [-9.266, -18.913, 23.268], [-15.156, -17.397, 23.268]]}, "structure_relaxed_by_DFT": {"cell_angstrom": [[-10.306, 0.0, 0.0], [0.0, -10.612, 0.0], [0.0, 0.0, 28.768]], "elements": ["Si", "Si", "Si", "Si", "Zr", "Zr", "Zr", "Zr", "Zr", "Zr", "Zr", "Zr", "Si", "Si", "Si", "Si", "Si", "Si", "Si", "Si", "Zr", "Zr", "Zr", "Zr", "Zr", "Zr", "Zr", "Zr", "Si", "Si", "Si", "Si", "Si", "Si", "Si", "Si", "Zr", "Zr", "Zr", "Zr", "Zr", "Zr", "Zr", "Zr", "Si", "Si", "Si", "Si", "Si", "Si", "Si", "Si", "Zr", "Zr", "Zr", "Zr", "Zr", "Zr", "Zr", "Zr", "Si", "Si", "Si", "Si", "Mg", "Mg", "Mg", "Mg", "Mg", "Mg", "Mg", "Ag", "Ag", "Ag", "Ag", "Ag", "Ag", "Ag", "Mg", "Mg", "Mg", "Mg", "Mg", "Mg", "Mg", "Ag", "Ag", "Ag", "Ag", "Ag", "Ag", "Ag", "Mg", "Mg", "Mg", "Mg", "Mg", "Mg", "Mg", "Ag", "Ag", "Ag", "Ag", "Ag", "Ag", "Ag", "Mg", "Mg", "Mg", "Mg", "Mg", "Mg", "Mg", "Ag", "Ag", "Ag", "Ag", "Ag", "Ag", "Ag"], "positions_angstrom": [[-3.272, -3.408, 5.5], [-3.272, -8.714, 5.5], [-8.425, -4.552, 5.5], [-8.425, -9.858, 5.5], [-0.593, -3.302, 5.85], [-0.593, -8.608, 5.85], [-5.746, -4.658, 5.85], [-5.746, -9.964, 5.85], [-2.663, -0.666, 6.326], [-2.663, -5.972, 6.326], [-7.816, -1.987, 6.326], [-7.816, -7.293, 6.326], [-5.083, -1.957, 6.205], [-5.083, -7.263, 6.205], [-10.236, -0.697, 6.206], [-10.236, -6.003, 6.206], [-6.059, -3.343, 8.141], [-6.059, -8.65, 8.141], [-0.906, -4.616, 8.142], [-0.906, -9.922, 8.142], [-3.336, -3.307, 8.307], [-3.336, -8.613, 8.307], [-8.488, -4.652, 8.307], [-8.488, -9.958, 8.307], [-5.422, -0.662, 8.825], [-5.422, -5.969, 8.825], [-0.268, -1.991, 8.825], [-0.268, -7.297, 8.825], [-7.848, -1.926, 8.988], [-7.848, -7.232, 8.988], [-2.694, -0.727, 8.988], [-2.694, -6.033, 8.988], [-8.819, -3.391, 10.722], [-8.819, -8.696, 10.716], [-3.669, -4.581, 10.713], [-3.667, -9.888, 10.709], [-6.098, -3.324, 10.893], [-6.096, -8.625, 10.882], [-0.946, -4.652, 10.885], [-0.941, -9.963, 10.891], [-8.178, -0.669, 11.406], [-8.171, -5.977, 11.433], [-3.022, -2.0, 11.373], [-3.026, -7.304, 11.377], [-0.293, -1.946, 11.552], [-0.297, -7.25, 11.538], [-5.456, -0.705, 11.531], [-5.456, -6.006, 11.548], [-6.439, -4.648, 13.399], [-6.439, -9.958, 13.346], [-1.278, -3.348, 13.307], [-1.287, -8.647, 13.29], [-8.868, -3.326, 13.455], [-8.876, -8.623, 13.43], [-3.71, -4.649, 13.444], [-3.702, -9.959, 13.423], [-0.618, -0.64, 13.894], [-0.637, -5.944, 13.85], [-5.746, -2.034, 13.804], [-5.787, -7.363, 13.817], [-3.063, -1.939, 14.133], [-3.108, -7.233, 14.124], [-8.208, -0.792, 14.216], [-8.232, -6.084, 14.298], [-13.012, -11.181, 16.39], [-8.79, -9.834, 16.366], [-14.49, -18.95, 16.41], [-11.752, -14.19, 16.015], [-7.209, -12.939, 16.422], [-9.91, -17.615, 16.503], [-16.036, -15.823, 16.11], [-14.548, -13.556, 16.292], [-9.937, -12.289, 16.482], [-16.175, -10.423, 15.938], [-12.799, -16.671, 16.304], [-9.001, -15.095, 16.248], [-11.698, -8.869, 15.822], [-7.13, -18.24, 16.373], [-15.268, -11.993, 18.506], [-10.812, -10.498, 18.533], [-6.302, -9.114, 18.575], [-13.705, -15.128, 18.542], [-9.241, -13.662, 18.695], [-12.201, -18.179, 18.576], [-7.838, -16.554, 18.579], [-12.258, -12.842, 18.557], [-7.905, -11.307, 18.618], [-13.694, -9.809, 18.716], [-10.886, -15.779, 18.451], [-6.191, -14.404, 18.589], [-9.099, -18.949, 18.716], [-15.271, -17.332, 18.546], [-12.952, -11.321, 20.875], [-8.535, -9.805, 20.875], [-14.424, -18.901, 20.875], [-11.479, -14.353, 20.875], [-7.062, -12.837, 20.875], [-10.007, -17.385, 20.875], [-15.896, -15.869, 20.875], [-14.424, -13.595, 20.875], [-10.007, -12.079, 20.875], [-15.896, -10.563, 20.875], [-12.952, -16.627, 20.875], [-8.535, -15.111, 20.875], [-11.479, -9.047, 20.875], [-7.062, -18.143, 20.875], [-15.16, -12.079, 23.2], [-10.743, -10.563, 23.2], [-6.326, -9.047, 23.2], [-13.688, -15.111, 23.2], [-9.271, -13.595, 23.2], [-12.216, -18.143, 23.2], [-7.799, -16.627, 23.2], [-12.216, -12.837, 23.2], [-7.799, -11.321, 23.2], [-13.688, -9.805, 23.2], [-10.743, -15.869, 23.2], [-6.326, -14.353, 23.2], [-9.271, -18.901, 23.2], [-15.16, -17.385, 23.2]]}, "run_times": ["search of a film's placings with PET-MAD (120 atoms): 65 s on 16 vCPUs (AMD EPYC).", "r²SCAN+rVV10 relaxation of a slab, 5 runs (56 to 120 atoms): 54 to 377 s each on 16 vCPUs (AMD EPYC, Intel Xeon)."]}